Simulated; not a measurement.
{"formula": "Ti5Nb5Si6", "space_group": "Amm2", "property": "optical response and colour of a metal", "method": {"name": "r²SCAN", "program": "dft", "known_error": "In our tests on 21 metals, its reflectance near 633 nm missed the measured one by 4 percentage points in the median, but by 19 to 28 in copper, TiN and AuAl₂, and in an earlier test by 38 in VN."}, "notes": ["The spectrum is that of independent particles, without local fields or spin–orbit coupling. The free electrons' damping isn't calculated, but taken as 0.1 eV. The transitions between bands are smeared by 0.1 eV, and their lifetimes, which would smooth peaks and dips, are left out.", "A reflectance is a flat surface's at normal incidence, and the colour is that of its mirror reflection in daylight. They and ε are means over polarisations. The film is free-standing and has that mean ε, and the sunlight is AM1.5G. The sphere is far smaller than the wavelength, and a value for a range is a mean over photon energy.", "The lowest plasmon is taken as the first energy at which ε₁ rises through zero with an ε₂ under 2, or under 5 if that zero is sharp. The strongest peak of energy loss can lie far higher. Over 8 eV ε₁ often grazes zero, so the plasmon can be many eV wide, and another zero could have counted. Its energy hasn't been tested against measurement."], "structure": {"cell": {"a": 5.102, "b": 13.191, "c": 7.395}, "sites": [["Ti", "2a", 0, 0, 0], ["Ti", "8f", 0.2487, 0.1663, 0.2682], ["Nb", "2b", 0.5, 0, 0.5448], ["Nb", "4d", 0, 0.1284, 0.6376], ["Nb", "4e", 0.5, 0.1244, 0.8911], ["Si", "2a", 0, 0, 0.366], ["Si", "2b", 0.5, 0, 0.1688], ["Si", "4d", 0, 0.1963, 0.9644], ["Si", "4e", 0.5, 0.2006, 0.5682]], "relaxed_in": "r²SCAN", "starting_structure": "a calculated one from the Alexandria database"}, "values": {"unscreened_plasma_energy_of_free_electrons_eV": 2.27, "least_unscreened_plasma_energy_over_polarisations_eV": 1.56, "polarisation_of_plasmon_and_onset": "along a", "lowest_plasmon_eV": 19.42, "interband_onset_eV": null, "reflectance_percent": {"450 nm": 50, "550 nm": 55, "633 nm": 56, "650 nm": 56}, "permittivity_at_633_nm": {"ε1": 3.8, "ε2": 27}, "interband_ε2": {"0.5 eV": 81, "0.75 eV": 42, "1 eV": 30, "1.25 eV": 26, "1.5 eV": 26, "2 eV": 26, "3 eV": 15, "5 eV": 9.8}, "colour_CIELAB": {"L*": 79, "a*": -1, "b*": 4, "C*": 4}, "sunlight_absorbed_by_an_opaque_piece_percent": 44, "daylight_through_a_10_nm_film_percent": 19, "width_of_hyperbolic_range_eV": 0.0, "absorption_of_a_small_sphere_in_water_um2_per_um3": {"400 to 700 nm": 13, "700 to 1350 nm": 4.6}, "mean_interband_ε2_from_800_to_2500_nm": 37}, "ground_state": {"method": "r²SCAN", "program": "dft", "energy_above_hull_meV_per_atom": 70, "magnetic_order": "none"}, "notes_on_the_results": {"notes": ["The free electrons' plasma energy is 2.27 eV (3.1 along a, 1.6 along b and 1.9 along c). The plasmon is given for light polarised along a, where the crystal conducts best. That polarisation's ε₁ first rises through zero at 1.12 eV, but with an ε₂ of 25 that is too damped to count as a plasmon. The lowest zero that is sharp, or has little loss, is the plasmon at 19.42 eV.", "For light polarised along a, the ε₂ of the transitions between bands is already over 1 at 0.3 eV, the lowest energy that is looked at, so no onset is given. A clear window, in which it stays under 1 just above the plasmon, is looked for only where the plasmon lies under 5 eV.", "At 633 nm, depending on the polarisation, it reflects 58% along a, 53% along b and 57% along c, a contrast of 6 points by the unrounded values.", "The absorption of a small sphere of it in water has no strong, clear peak between 0.5 and 5 eV, but rises to 48 μm² per μm³ by 5 eV. The sphere's plasmon needs ε₁ near −3.5 and a small ε₂.", "From 2.22 eV to 3.74 eV, ε₁ is negative for one polarisation and positive for another, and that is the widest of several such stretches. But to count as hyperbolic it has to be larger in size than ε₂ in both, and no such range is 0.05 eV wide. Within that stretch it comes nearest at 2.80 eV, where ε is −2.4 + 17i along a, 2.9 + 15i along b and 0.43 + 17i along c."]}, "run_times": {"this_property": ["r²SCAN single point with independent-particle optics (16 atoms, 252 k-points, 126-point k-mesh for the optics, 202 bands, k·p interpolation between the k-points): 3.3 min on 4 vCPUs (AMD EPYC)."]}}